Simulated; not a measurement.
{"formula": "K2AgCl4", "space_group": "P4/mmm", "property": "relaxed structure and formation energy", "method": {"name": "r²SCAN+rVV10", "program": "dft"}, "notes": ["A learned potential took the relaxation's first steps, and DFT finished it. No distortion of lower symmetry was looked for, except any that an order of spins or orbitals brings, so the crystal may be unstable against one.", "The hull is built from a list of measured and predicted phases of these elements, in the same method. Most of those were relaxed by a learned potential and then loosely by DFT, which in a few left the potential's cell as it was.", "In our tests the cohesive energies of 22 transition metals missed by 0.4 eV per atom on average, and a compound carries its elements' errors in proportion.", "The formation energy is relative to bcc K, fcc Ag and Cl₂ molecules.", "Our list of phases has no other structure of this formula, so none was compared.", "Its gap is called direct or indirect in the zone of the magnetic cell, which is twice as large as the crystal's primitive cell and folds its bands.", "Without a U, the gap in r²SCAN+rVV10 of a compound with moments on an open d shell can be several times too narrow.", "r²SCAN+rVV10 can choose the wrong magnetic order, or give one to a crystal that really has none."], "values": {"formation_energy_eV_per_atom": -1.568, "energy_above_hull_meV_per_atom": 33, "cohesive_energy_eV_per_atom": 3.03, "band_gap_eV": 0.66, "gap_is_direct": false, "least_direct_gap_eV": 0.7, "density_g_per_cm3": 2.68, "volume_Å3_per_atom": 29.02, "magnetic_order": "antiferromagnetic", "kind_of_order_is_decided_in_this_method": true, "net_moment_μB_per_formula_unit": 0.0, "dimensions_of_bonding": 3, "is_polar": false, "nearest_neighbours_Å": {"Ag–Cl": 2.43, "K–Cl": 3.22}, "neighbours": {"K": "8 Cl at 3.22 Å [KCl₈ cube]", "Ag": "4 Cl at 2.43 Å [AgCl₄ square]", "Cl": "1 Ag at 2.43 Å and 4 K at 3.22 Å"}, "shortest_distances_of_other_pairs_Å": {"K–K": 3.94, "Ag–Ag": 3.94}, "lowest_mixture_of_other_formulas": [{"formula": "KAgCl3", "space_group": "Pnma", "share_of_atoms": 0.714, "formation_energy_eV_per_atom": -1.326, "structure_is_from": "Alexandria"}, {"formula": "KCl", "space_group": "Fm-3m", "share_of_atoms": 0.286, "formation_energy_eV_per_atom": -2.288, "structure_is_from": "the Materials Project"}], "energy_above_that_mixture_meV_per_atom": 33}, "structure": {"cell": {"a": 7.179, "c": 3.942}, "sites": [["K", "2e", 0, 0.5, 0.5], ["Ag", "1a", 0, 0, 0], ["Cl", "4j", 0.2397, 0.2397, 0]], "relaxed_in": "r²SCAN+rVV10", "before_relaxation": {"source": "a calculated one, made by putting other elements into a structure from the Materials Project or the Crystallography Open Database and relaxing it with the learned potential PET-OMat", "space_group": "P4/mmm", "cell": {"a": 7.295, "c": 4.174}, "sites": [["K", "2e", 0, 0.5, 0.5], ["Ag", "1a", 0, 0, 0], ["Cl", "4j", 0.2377, 0.2377, 0]]}}, "notes_on_the_results": {"notes": ["The relaxed crystal is itself among the listed phases, one from Alexandria."], "on_the_method": {"known_error": "On compounds with a large volume per atom in our tests, it missed measured formation enthalpies by 0.06 eV per atom and volumes by 1.7% on average. Its competing phases and elements may have used any of our builds. Put on one zero, their energies agreed within 0.13 meV per atom in nine of ten, but about one magnetic run in fifty ended in another state."}}, "run_times": {"relaxation_and_ground_state": ["The learned potential PET-MAD, first guess at the structure, which DFT may not use (7 atoms): 9 s on 4 vCPUs (Intel Xeon).", "r²SCAN+rVV10 single point, 11 runs: from 6 s (7 atoms, 80 k-points, spin-polarised, light settings) to 25 s (14 atoms, 40 k-points, spin-polarised, light settings) on 4 vCPUs, summing to 2.5 min.", "r²SCAN+rVV10 single point, 2 runs (spin-polarised): 8 s (7 atoms, 448 k-points) and 10 s (14 atoms, 96 k-points) on 16 vCPUs.", "r²SCAN+rVV10 relaxation (7 atoms, 180 k-points, spin-polarised, 5 steps): 6 s on 16 vCPUs (AMD EPYC).", "r²SCAN+rVV10 single point with band energies, 2 runs (14 atoms, 96 k-points, spin-polarised): 12 s (bands at 58 k-points) and 16 s (bands at 62 k-points) on 16 vCPUs.", "Together these used 25 vCPU-minutes."]}}